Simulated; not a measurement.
{"formula": "C24H30Ho2O18P6", "space_group": "P-1", "property": "refractive index and optical absorption", "method": {"name": "r²SCAN+rVV10 by independent particles, moved to HSE06's gap, without excitons, local fields, phonons or spin–orbit coupling", "program": "our DFT code", "known_error": "We have no test with 4f electrons held in the core, and in our tests on 54 other crystals with direct gaps over 1.2 eV, it missed the refractive index measured below the gap by 3% on average."}, "notes": ["Local fields, which are strong in a molecule or a molecular ion, would lower the index most along its bonds, and can halve the birefringence, though they hardly changed a carbonate's. The 4f electrons of Ho are held in the core, so every transition from or to them is missing, and the real crystal can absorb light below these onsets.", "The remaining notes are on the crystal's structure and ground state.", "Ho is calculated as trivalent, with its 4f electrons held in the core, so their moment and levels are left out. Its PAW file is pslibrary's, regenerated with an added f projector that was set by agreement with VASP.", "The gap in r²SCAN+rVV10 is usually too narrow, but the 4f levels that are left out, above all Pr's and Tb's, can really lie inside a wide gap, and make the real one narrower still."], "structure": {"cell": {"a": 8.88, "b": 9.276, "c": 12.012, "alpha": 67.93, "beta": 70.11, "gamma": 65.03}, "sites": [["Ho", "2i", 0.1601, 0.1994, 0.0061], ["H", "2i", 0.0364, 0.7506, 0.4955], ["H", "2i", 0.1015, 0.9355, 0.781], ["H", "2i", 0.0885, 0.8644, 0.6084], ["H", "2i", 0.1269, 0.3937, 0.316], ["H", "2i", 0.1696, 0.5385, 0.6972], ["H", "2i", 0.1821, 0.0794, 0.4355], ["H", "2i", 0.2465, 0.7406, 0.3051], ["H", "2i", 0.2926, 0.592, 0.2285], ["H", "2i", 0.3042, 0.2518, 0.6014], ["H", "2i", 0.3306, 0.8383, 0.9969], ["H", "2i", 0.3833, 0.4271, 0.7068], ["H", "2i", 0.3693, 0.956, 0.7034], ["H", "2i", 0.4153, 0.6584, 0.8953], ["H", "2i", 0.3983, 0.47, 0.4334], ["H", "2i", 0.42, 0.1842, 0.3158], ["C", "2i", 0.0195, 0.6405, 0.4979], ["C", "2i", 0.0718, 0.4407, 0.3966], ["C", "2i", 0.0929, 0.5831, 0.3932], ["C", "2i", 0.1899, 0.6753, 0.2804], ["C", "2i", 0.2214, 0.8369, 0.561], ["C", "2i", 0.2844, 0.5485, 0.704], ["C", "2i", 0.2736, 0.9585, 0.4646], ["C", "2i", 0.3387, 0.6806, 0.5989], ["C", "2i", 0.4379, 0.2268, 0.5567], ["C", "2i", 0.4442, 0.9289, 0.4051], ["C", "2i", 0.5008, 0.9381, 0.698], ["C", "2i", 0.5092, 0.6509, 0.5387], ["P", "2i", 0.056, 0.8292, 0.1767], ["P", "2i", 0.2397, 0.5809, 0.8518], ["P", "2i", 0.4871, 0.0647, 0.1548], ["O", "2i", 0.0171, 0.2557, 0.8662], ["O", "2i", 0.0891, 0.0547, 0.7444], ["O", "2i", 0.0993, 0.7474, 0.8596], ["O", "2i", 0.157, 0.9326, 0.0729], ["O", "2i", 0.1911, 0.4386, 0.9494], ["O", "2i", 0.3029, 0.1143, 0.1522], ["O", "2i", 0.3959, 0.0951, 0.8781], ["O", "2i", 0.4137, 0.5796, 0.8586], ["O", "2i", 0.4405, 0.7915, 0.9403]], "relaxed_in": "r²SCAN+rVV10", "starting_structure": "a measured one from the Crystallography Open Database"}, "values": {"refractive_index_at_long_wavelengths": 1.7, "electronic_permittivity": 2.88, "refractive_index_at_589_nm": 1.73, "refractive_index_at_589_nm_by_polarisation": {"at 28° from c": 1.62, "at 54° from b": 1.72, "another way at 54° from b": 1.83}, "birefringence_at_long_wavelengths": 0.18, "birefringence_at_589_nm": 0.204, "abbe_number": 32, "onset_of_direct_absorption_at_1_per_μm_eV": 5.02, "onset_above_band_gap_eV": 0.11, "onset_of_direct_absorption_at_10_per_μm_eV": 5.1, "direct_absorption_at_589_nm_per_μm": 0, "efficiency_of_an_ideal_solar_cell_0.5_μm_thick_by_direct_absorption_percent": 0.0}, "ground_state": {"method": "r²SCAN+rVV10", "program": "our DFT code", "energy_above_hull_meV_per_atom": 85, "magnetic_order_without_4f_moments": "none"}, "notes_on_the_results": {"notes": ["Every transition is moved up by 0.78 eV, which makes the least direct gap 5.01 eV, as in HSE06. The band gap in HSE06 is 4.91 eV, and without phonons nothing is absorbed between the two.", "The transition across r²SCAN+rVV10's least direct gap, at Γ, is forbidden or nearly so: its Kane energy 2|p|²/m is under 0.01 eV. The first transition at that point whose mean Kane energy is 1 eV or more lies 0.38 eV higher. But absorption is strong just above that gap, so the transition across the least direct gap doesn't describe the edge.", "Some polarisation reaches 1 per μm at 5.01 eV, and at 5.28 eV all of them do, a spread of 0.27 eV. The first polarisation lies at 22° from b and the last at 17° from c, 86° apart.", "Up to 12 eV, the mean ε₂, smoothed by 0.1 eV, has peaks of 3.5 at 5.5 eV and 3.8 at 5.9 eV.", "The onsets share the error of HSE06's gap. In our tests on crystals other than halides to which it gave 4 to 6 eV, HSE06 missed 14 measured band gaps by 0.4 eV on average, nearly always too narrow, and 28 edges of absorption by as much, either way."]}, "run_times": {"this_property": ["Our DFT code, HSE06 single point with band energies (80 atoms, 8 k-points, bands at 5 k-points): 6.4 min on 32 vCPUs (AMD EPYC).", "Our DFT code, r²SCAN+rVV10 single point with independent-particle optics (80 atoms, 36 k-points, 348 bands, k·p interpolation between the k-points): 97 s on 16 vCPUs (AMD EPYC).", "Our DFT code, r²SCAN+rVV10 single point with independent-particle optics (80 atoms, 36 k-points, 1 k-point for the optics, 131 empty bands): 71 s on 16 vCPUs (AMD EPYC).", "Together these used 4.2 vCPU-hours."]}}